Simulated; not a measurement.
{"formula": "Sr2Cu3InGa4", "space_group": "P-4m2", "property": "relaxed structure and formation energy", "method": {"name": "r²SCAN", "program": "dft", "known_error": "On alloys and other crystals with few anions or none in our tests, it missed measured formation enthalpies by 0.05 eV per atom and volumes by 1.5% on average. Its competing phases and elements may have used any of our builds. Put on one zero, their energies agreed within 0.13 meV per atom in nine of ten, but about one magnetic run in fifty ended in another state."}, "notes": ["A learned potential took the relaxation's first steps, and DFT finished it. No distortion of lower symmetry was looked for, except any that an order of spins or orbitals brings, so the crystal may be unstable against one.", "The hull is built from a list of measured and predicted phases of these elements, in the same method. Most of those were relaxed by a learned potential and then loosely by DFT, which in a few left the potential's cell as it was.", "In our tests the cohesive energies of 22 transition metals missed by 0.4 eV per atom on average, and a compound carries its elements' errors in proportion.", "The states at the Fermi level are averaged over about 0.1 eV.", "A label such as Cu1 counts that element's sites, in the structure's order.", "The formation energy is relative to fcc Sr (ferromagnetic in r²SCAN, unlike the real metal; the moments lower that metal by about 8 meV per Sr atom), fcc Cu, tetragonal In and α-Ga.", "Our list of phases has no other structure of this formula, so none was compared."], "values": {"formation_energy_eV_per_atom": -0.346, "energy_above_hull_meV_per_atom": 65, "cohesive_energy_eV_per_atom": 3.25, "band_gap_eV": 0.0, "states_at_fermi_level_per_eV_per_atom": 0.4, "unenhanced_sommerfeld_coefficient_mJ_per_K2_per_mol_of_atoms": 0.95, "density_g_per_cm3": 6.34, "volume_Å3_per_atom": 19.91, "magnetic_order": "none", "dimensions_of_bonding": 3, "is_polar": false, "nearest_neighbours_Å": {"Cu–Ga": 2.48, "In–Ga": 2.68, "Sr–Ga": 3.27}, "neighbours": {"Sr": "8 Ga (4 at 3.27 and 4 at 3.36 Å), 6 Cu (4 at 3.31 and 2 at 3.52 Å) and 2 In at 3.52 Å", "Cu1": "4 Ga at 2.68 Å, 4 In at 3.04 Å and 4 Sr at 3.52 Å [distorted cuboctahedron]", "Cu2": "5 Ga (1 at 2.48 and 4 at 2.51 Å) and 4 Sr at 3.31 Å", "In": "4 Ga at 2.68 Å, 4 Cu at 3.04 Å and 4 Sr at 3.52 Å [distorted cuboctahedron]", "Ga1 and Ga2": "4 Cu at 2.51 Å, 4 Ga at 3.04 Å and 4 Sr at 3.36 Å", "Ga3": "3 Cu (1 at 2.48 and 2 at 2.68 Å), 2 In at 2.68 Å and 4 Sr at 3.27 Å"}, "shortest_distances_of_other_pairs_Å": {"Cu–Cu": 3.99}, "lowest_mixture_of_other_formulas": [{"formula": "SrCu2Ga3", "space_group": "Cmcm", "share_of_atoms": 0.36, "formation_energy_eV_per_atom": -0.37, "structure_is_from": "OQMD"}, {"formula": "SrCu9Ga4", "space_group": "I4/mcm", "share_of_atoms": 0.28, "formation_energy_eV_per_atom": -0.21, "structure_is_from": "Alexandria"}, {"formula": "SrGa2", "space_group": "P6/mmm", "share_of_atoms": 0.21, "formation_energy_eV_per_atom": -0.602, "structure_is_from": "the Materials Project"}, {"formula": "SrIn2", "space_group": "P6_3/mmc", "share_of_atoms": 0.15, "formation_energy_eV_per_atom": -0.621, "structure_is_from": "the Materials Project"}], "energy_above_that_mixture_meV_per_atom": 65}, "structure": {"cell": {"a": 4.305, "c": 10.743}, "sites": [["Sr", "2g", 0, 0.5, 0.2598], ["Cu", "1a", 0, 0, 0], ["Cu", "2g", 0, 0.5, 0.6201], ["In", "1b", 0.5, 0.5, 0], ["Ga", "1c", 0.5, 0.5, 0.5], ["Ga", "1d", 0, 0, 0.5], ["Ga", "2g", 0, 0.5, 0.8508]], "relaxed_in": "r²SCAN", "before_relaxation": {"source": "a calculated one from the Alexandria database", "space_group": "P-4m2", "cell": {"a": 4.321, "c": 10.999}, "sites": [["Sr", "2g", 0, 0.5, 0.2616], ["Cu", "1a", 0, 0, 0], ["Cu", "2g", 0, 0.5, 0.6224], ["In", "1b", 0.5, 0.5, 0], ["Ga", "1c", 0.5, 0.5, 0.5], ["Ga", "1d", 0, 0, 0.5], ["Ga", "2g", 0, 0.5, 0.8489]]}}, "notes_on_the_results": {"notes": ["No lower state came from starting with parallel spins."]}, "run_times": {"relaxation_and_ground_state": ["The learned potential PET-MAD, first guess at the structure, which DFT may not use (10 atoms): 10 s on 4 vCPUs (Intel Xeon).", "r²SCAN single point, 5 runs (10 atoms): from 15 s (192 k-points, light settings) to 28 s (432 k-points) on 4 vCPUs (AMD EPYC), summing to 1.8 min.", "r²SCAN relaxation (10 atoms, 196 k-points, 4 steps): 11 s on 16 vCPUs (AMD EPYC).", "r²SCAN single point with band energies (10 atoms, 256 k-points, bands at 130 k-points): 20 s on 16 vCPUs (AMD EPYC).", "Together these used 16 vCPU-minutes."]}}